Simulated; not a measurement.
{"property": "core-level binding energies and their shifts (XPS)", "surface": "bare α-Al₂O₃(0001)", "species": "MeSH (methanethiol), adsorbed whole. Its S is bonded to 1 Al of the surface.", "structure_from": "r²SCAN+rVV10 in our DFT code relaxed it, after a search with a learned potential. It's the lowest structure found in which the adsorbate stays whole, and its reactions, which may lead lower, weren't searched for. In that functional it lies at -1.33 eV from the clean slab and the free adsorbate.", "series": ["Core levels after adsorption of H2S and the thiols, RSH, on bare α-Al₂O₃(0001), changing the group R", "Core levels after adsorption of MeSH on bare oxides, changing the oxide", "Core levels after adsorption of MeSH on α-Al₂O₃(0001), changing how the surface is ended"], "slab": "The slab was cut from the bulk crystal, with 4 Al–O₃–Al layers, of which the lowest is held. Its back is bare and relaxed. Here its cell has 56 Al, 84 O, C, S and 4 H in all, on 1.37 nm², which makes 0.73 of the added species per nm².", "definition": "A binding energy is the energy that takes one electron out of that atom's core shell, with the other electrons relaxed and the nuclei held, as in the main line of an X-ray photoelectron spectrum (XPS). It counts from the clean face's vacuum level, with the substrate's own lines held where they are on the clean face, as spectra are aligned in practice. A measured spectrum counts from the sample's Fermi level, and so lies several eV lower, so it's the distances between the lines here, the substrate's included, that compare with one. A shift is this line less the other, so that a positive one is a higher binding energy. Its initial-state part is the change in the depth of the shell's Kohn–Sham level without a hole, and its final-state part is the rest, which is negative where the hole is better screened. Satellites, multiplets and vibrations are left out.", "method": "Plane-wave PAW DFT in VASP 6.6.1, in r²SCAN, HSE06 and PBEsol, all on that one structure, with a cutoff of 450 eV, real-space projectors, Gaussian smearing of 0.05 eV, the Γ point, and the Coulomb kernel cut off across the vacuum. The PAW files are Al_GW, O, C, S_GW and H. Each energy is the difference of two self-consistent total energies, with and without the hole (ΔSCF). The hole is spherical and has no spin, and the rest of the core is frozen. The runs have no spin. The electron leaves the slab. Our own classical correction turns the thin slab, with a hole in every cell, into a thick solid with one hole. It treats the hole as a charge in a layered dielectric (after Komsa and Pasquarello, Phys. Rev. Lett. 110, 095505, 2013), whose permittivity is the slab's own answer to a field in r²SCAN. With a hole the bands' fillings are held, with few or no empty bands, so VASP's warnings of too few bands and of their order are expected. The energy is minimised until a step gains under 3 meV, or for at most 16 steps (twice, if those still gain over 30), in PBEsol from the ground state's orbitals, and then in each other functional from the last one's. That aims at the state which grows out of the ground state, though where the hole pulls an empty level down, electrons can drift into it. Charges are Bader's, from critic2, and count the hole's own. They're only a rough guide to a shift, since a hole makes its atom's basin swell, and the border between two atoms of one element moves easily. So a species' gain of Bader electrons overstates what the hole draws from the slab, most of all where its atom is bonded to the surface. A bond here is a distance within about 0.4 Å of the sum of two covalent radii.", "scale": "The calculation gives only differences, so each functional is made to match one measured line of each element, which no shift depends on: S 2p3/2 at 170.2 eV in H2S gas (as given by Jolly, 1980); C 1s at 290.84 eV in CH4 gas (as given by Wang and Chong, 2025); Al 2p3/2 at 72.7 eV from the Fermi level in aluminium (as given by Preobrajenski et al., 2021), with HSE06 made to match r²SCAN on AlCl3 gas instead; O 1s at 539.9 eV in H2O gas (as given by Ozaki et al., 2016). ", "known_errors": "Our lab check was on OH, water and small molecules on oxides, half of them on TiO₂. r²SCAN missed 14 measured shifts between two lines of one element in one sample by 0.30 eV on average, or 11% of their mean size (HSE06 by 0.31 eV and PBEsol by 0.29 eV), and by 1.1 at most, and had the right sign in 14 of the 14 of 0.2 eV or more. It missed 4 distances between lines of unlike elements by 0.34 eV on average, or 0.16% (HSE06 by 0.26 eV and PBEsol by 0.53 eV), and by 0.5 at most. That met our own marks. It had no case like this one, with such a species on this sort of substrate, so these values' errors may be larger. The scale of Al is set in a metallic crystal, and carries over to other materials less well. On such scales r²SCAN's binding energies of gases were off from measurements by -0.1 to +0.1 eV for Sn, -1.2 to -0.3 eV for Ti, -1.1 to -0.3 eV for Cr, +0.3 to +0.4 eV for Fe and +0.2 to +0.9 eV for Co (at most 0.3%), and no other element was tested. A distance between such a line and another element's has that error too, and shifts between like compounds should be surer. On the molecules by which we chose the PAW files, r²SCAN's shifts differed on average from those of all-electron PySCF, whose whole core relaxes, by 0.29 eV for S (6%; 6 molecules; 0.05 eV in the final-state part alone), 0.05 eV for C (1%; 10 molecules; 0.03 eV in the final-state part alone), 0.15 eV for Al (6%; 6 molecules; 0.09 eV in the final-state part alone) and 0.03 eV for O (2%; 8 molecules; 0.05 eV in the final-state part alone). In tests on a few insulators and semiconductors, a line moved by 0.03 eV on average and 0.16 at most with the holes twice as far apart, at the same coverage (21 holes, in PBEsol); by 0.03 eV on average and 0.10 at most with a thicker slab (9 holes, in PBEsol); by 0.01 eV on average and 0.08 at most with a finer k-mesh (15 holes, in PBEsol); by 0.03 eV on average and 0.13 at most with a cutoff of 600 eV and exact projectors (9 holes, in r²SCAN). Between our thin slabs of one compound, the distance of the substrate's own lines from each other varies by up to about 0.4 eV (0.7 in SrTiO₃). No shift of a surface species from a free molecule was checked against measurements, and such a one also has the error of the face's vacuum level. The lines are for this coverage, and include the field of the species in the other cells. In three PBEsol tests outside metals, a quarter of the coverage moved a line by 0.14 to 0.37 eV, or 14 to 27% of the species' change to the vacuum level. A line also depends on its structure: bonds 0.02 Å shorter moved one molecule's Hf 4f by 0.22 eV.", "substrate": {"about": "Its own lines are of a hole on one atom near the clean slab's middle, which is only 3 Å under its outermost atoms, moved by their initial-state shifts to the mean of that element's atoms there.", "binding_energy_eV": {"Al 2p3/2": {"r²SCAN": 78.69, "HSE06": 78.57, "PBEsol": 78.47}, "O 1s": {"r²SCAN": 535.34, "HSE06": 535.24, "PBEsol": 535.46}}, "electronic_permittivity_in_the_slab's_middle_in_r²SCAN": 3.2, "change_of_the_vacuum_level_from_the_clean_face's_in_r²SCAN_eV": -0.5}, "lines": [{"line": "S 2p3/2", "atom": "S1", "which_is": "S in MeSH, bonded to H and C, and to Al of the surface", "atoms_like_it_with_itself": 1, "bond_lengths_ang": {"H": [1.35], "C": [1.82], "surface Al": [2.4]}, "height_over_the_clean_face's_outermost_heavy_atom_ang": 2.7, "binding_energy_eV": {"r²SCAN": 170.16, "HSE06": 170.2, "PBEsol": 170.13}, "shifts": [{"from": "free MeSH's S bonded to H and C", "eV": {"r²SCAN": 0.7, "HSE06": 0.73, "PBEsol": 0.62}, "initial-state_part_in_r²SCAN_eV": 1.87, "final-state_part_in_r²SCAN_eV": -1.17}], "in_r²SCAN": {"bader_charge_without_and_with_the_hole_e": [-0.13, -0.11], "species'_gain_of_bader_electrons_with_the_hole": 0.15, "correction_for_the_hole's_images_already_included_eV": 2.54}}, {"line": "C 1s", "atom": "C2", "which_is": "C in MeSH, bonded to 3 H and S", "atoms_like_it_with_itself": 1, "bond_lengths_ang": {"H": [1.09, 1.09, 1.09], "S": [1.82]}, "height_over_the_clean_face's_outermost_heavy_atom_ang": 2.9, "binding_energy_eV": {"r²SCAN": 291.37, "HSE06": 291.4, "PBEsol": 291.3}, "shifts": [{"from": "free MeSH's C bonded to 3 H and S", "eV": {"r²SCAN": -0.24, "HSE06": -0.19, "PBEsol": -0.31}, "initial-state_part_in_r²SCAN_eV": 0.82, "final-state_part_in_r²SCAN_eV": -1.06}], "in_r²SCAN": {"bader_charge_without_and_with_the_hole_e": [-0.15, -1.12], "species'_gain_of_bader_electrons_with_the_hole": 0.13, "correction_for_the_hole's_images_already_included_eV": 2.57}}, {"line": "Al 2p3/2", "atom": "Al3", "which_is": "surface Al bonded to 3 O, and to S of the species", "atoms_like_it_with_itself": 1, "bond_lengths_ang": {"O": [1.71, 1.71, 1.72], "species S": [2.4]}, "height_over_the_clean_face's_outermost_heavy_atom_ang": 0.3, "binding_energy_eV": {"r²SCAN": 78.41, "HSE06": 78.36, "PBEsol": 78.31}, "shifts": [{"from": "the substrate's own line", "eV": {"r²SCAN": -0.28, "HSE06": -0.21, "PBEsol": -0.17}, "initial-state_part_in_r²SCAN_eV": -0.51, "final-state_part_in_r²SCAN_eV": 0.23}], "in_r²SCAN": {"bader_charge_without_and_with_the_hole_e": [2.45, 2.84], "correction_for_the_hole's_images_already_included_eV": 2.26}}], "agreement_of_the_functionals": {"shifts_whose_sign_they_agree_on": 3, "shifts_whose_sign_they_disagree_on": 0, "their_mean_span": "0.11 eV, or 28% of the shifts' mean size"}, "clean_face's_top_atoms'_binding_energies_in_r²SCAN_eV": ["Al bonded to 3 O, 0.0 Å deep: 79.04", "Al bonded to 6 O, 1.0 Å deep: 78.19", "Al bonded to 6 O, 1.3 Å deep: 78.65"], "structure": {"about": "In Å, with z along the outward normal. The atoms with lines are numbered, and the rest of the species and the slab's nearest atoms follow.", "cell_ang": [[12.576, 0.0, 0.0], [-6.288, 10.891, 0.0], [0.0, 0.0, 21.0]], "atoms": ["S1 0.00 0.00 0.00", "C2 0.99 1.52 0.20", "Al3 0.23 -0.25 -2.37", "H 0.68 2.03 1.11", "H 2.02 1.18 0.29", "H 0.88 2.14 -0.69", "H -1.20 0.58 -0.23", "O 1.78 -0.82 -2.81", "O -1.05 -1.29 -2.82", "O -0.04 1.39 -2.83", "O 2.52 1.80 -2.79", "O 0.90 3.83 -2.79", "O -2.68 0.73 -2.77", "Al -0.66 -2.82 -3.66", "Al 2.90 0.27 -3.66", "Al -1.55 1.82 -3.67", "O 0.44 -1.87 -4.96", "O -1.30 0.39 -4.96", "O 1.54 0.76 -4.97", "O 0.85 -3.24 -2.79", "Al 2.01 -2.30 -3.94", "Al -2.45 -0.76 -3.94", "Al 1.12 2.33 -3.95", "Al 0.23 -0.24 -5.81", "Al -0.67 4.43 -2.74"]}, "run_times": ["the ground state of a slab in VASP, in PBEsol and then r²SCAN and then HSE06, with its answer to a field (146 atoms): 1,534 s on 16 vCPUs (AMD EPYC).", "a core hole of a slab in VASP, in PBEsol and then r²SCAN and then HSE06, 3 runs (146 atoms): 1,128 to 1,647 s each on 16 vCPUs (Intel Xeon)."]}